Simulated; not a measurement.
{"formula": "Pd7Bi3", "space_group": "C2/m", "property": "electric field gradients and quadrupole couplings", "method": {"name": "r²SCAN", "program": "our DFT code", "known_error": "In our tests on 74 crystals, 83 quadrupole couplings of various elements lay typically 10% from the measured ones, and within 25% four times in five, though small ones can be far off."}, "notes": ["The gradients are for atoms at rest. Vzz is the tensor's principal value of largest size. A coupling is the size of eQVzz/h, for the isotope's tabulated quadrupole moment Q (Stone, IAEA, INDC(NDS)-0833, 2021, and for Bi arXiv:2503.19488). A site's number counts its element's sites in the structure's order. The gradients are calculated with harder PAW data than usual, which can change the gradients at elements other than Bi by about a tenth.", "Spin–orbit coupling is left out, which can move the gradients at and beside Bi. In our tests it moved some heavy elements' by next to nothing, and Bi's in Bi₂Se₃ by over half.", "At Pd1, Pd2, Pd3 and Pd4, a coarser mesh of k-points may change the gradient by up to a quarter, or by 0.04 × 10²¹ V/m² where it is small."], "caution": "Some of these results are doubtful; see the notes after them.", "structure": {"cell": {"a": 15.257, "b": 4.211, "c": 5.87, "beta": 106.26}, "sites": [["Pd", "2a", 0, 0, 0], ["Pd", "4i", 0.1977, 0, 0.6252], ["Pd", "4i", 0.3983, 0, 0.1755], ["Pd", "4i", 0.4051, 0, 0.6835], ["Bi", "2c", 0, 0, 0.5], ["Bi", "4i", 0.1923, 0, 0.1467]], "relaxed_in": "r²SCAN", "starting_structure": "a calculated one from the Alexandria database"}, "values": {"sites": {"Pd1": {"Vzz_1e21_V_per_m2": -7.8, "asymmetry": 0.13, "isotope": "105Pd", "quadrupole_coupling_size_MHz": 124, "highest_NQR_line_MHz": 37.2}, "Pd2": {"Vzz_1e21_V_per_m2": 3.26, "asymmetry": 0.52, "isotope": "105Pd", "quadrupole_coupling_size_MHz": 52.0, "highest_NQR_line_MHz": 14.9}, "Pd3": {"Vzz_1e21_V_per_m2": -6.53, "asymmetry": 0.11, "isotope": "105Pd", "quadrupole_coupling_size_MHz": 104, "highest_NQR_line_MHz": 31.2}, "Pd4": {"Vzz_1e21_V_per_m2": -6.61, "asymmetry": 0.05, "isotope": "105Pd", "quadrupole_coupling_size_MHz": 106, "highest_NQR_line_MHz": 31.6}, "Bi1": {"Vzz_1e21_V_per_m2": 11.2, "asymmetry": 0.06, "Vzz_axis": "at 63° to its shortest bond (to Pd)", "isotope": "209Bi", "quadrupole_coupling_size_MHz": 115, "highest_NQR_line_MHz": 19.1}, "Bi2": {"Vzz_1e21_V_per_m2": 11.6, "asymmetry": 0.14, "Vzz_axis": "at 40° to its shortest bond (to Pd)", "isotope": "209Bi", "quadrupole_coupling_size_MHz": 119, "highest_NQR_line_MHz": 19.7}}}, "ground_state": {"method": "r²SCAN", "program": "our DFT code", "energy_above_hull_meV_per_atom": 58, "magnetic_order": "none"}, "notes_on_the_results": {"notes": ["By Löwdin's projections, Bi1's p orbital along the axis of Vzz holds 0.98 electrons, and the two across it 1.04 each on average; Bi2's p orbital along the axis of Vzz holds 1.00 electrons, and the two across it 1.05 each on average. These counts move charge from anions to cations, so they compare only between sites with like neighbours, and to about 0.03 electron. In our tests an imbalance of under 0.2 electron followed the gradient poorly.", "The gradient at Pd1, Pd2, Pd3 and Pd4 is what is left of large parts that cancel. In our repeats of gradients over 0.3 × 10²¹ V/m² that passed our other checks, our DFT code's and VASP's sizes differed by over a quarter at 3 of 36 sites of Pd and 12 of 55 of Pt.", "The remaining notes are on the crystal's structure and ground state.", "Learned potentials relaxed some other structures of this formula and put them higher, and DFT didn't calculate them, so one may still be lower."]}, "run_times": {"this_property": ["Our DFT code, r²SCAN single point with electric field gradients, 2 runs (10 atoms, 800 eV cutoff): 62 s (1,125 k-points) and 75 s (2,520 k-points) on 16 vCPUs (AMD EPYC).", "Our DFT code, r²SCAN single point (10 atoms, 540 k-points): 13 s on 16 vCPUs (AMD EPYC).", "Together these used 40 vCPU-minutes."]}}